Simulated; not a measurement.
{"formula": "Sc2FeAuC", "space_group": "P4/mmm", "property": "electric field gradients and quadrupole couplings", "method": {"name": "r²SCAN", "program": "dft", "known_error": "These runs use the DFT code's usual PAW data, as the ground state did."}, "notes": ["The gradients are for atoms at rest. Vzz is the tensor's principal value of largest size. A coupling is the size of eQVzz/h, for the isotope's tabulated quadrupole moment Q (Stone, IAEA, INDC(NDS)-0833, 2021).", "Spin–orbit coupling is left out, which can move the gradients at and beside Au. In our tests it moved some heavy elements' by next to nothing, and Bi's in Bi₂Se₃ by over half.", "The gradients are those of the magnetic state, whose order, uneven filling of the orbitals or slight distortion can give a site a gradient or an asymmetry that the structure's symmetry forbids. Where it makes a site's atoms differ, the largest is given. An NQR line leaves out the hyperfine field of that order, which would split it.", "The remaining notes are on the crystal's structure and ground state.", "r²SCAN can give a metal moments that are too large, or that the real one lacks, and can choose the wrong order."], "caution": "Some of these results are doubtful; see the notes after them.", "values": {"sites": {"Sc": {"Vzz_1e21_V_per_m2": -7.73, "asymmetry": 0.17, "isotope": "45Sc", "quadrupole_coupling_size_MHz": 41.1, "highest_NQR_line_MHz": 8.79}, "Fe": {"Vzz_1e21_V_per_m2": -11.1, "asymmetry": 0.0}, "Au": {"Vzz_1e21_V_per_m2": 4.75, "asymmetry": 0.0, "Vzz_axis": "along c", "isotope": "197Au", "quadrupole_coupling_size_MHz": 62.8, "highest_NQR_line_MHz": 31.4}, "C": {"Vzz_1e21_V_per_m2": -1.59, "asymmetry": 0.0}}}, "structure": {"cell": {"a": 4.583, "c": 3.702}, "sites": [["Sc", "2e", 0, 0.5, 0.5], ["Fe", "1a", 0, 0, 0], ["Au", "1c", 0.5, 0.5, 0], ["C", "1b", 0, 0, 0.5]], "relaxed_in": "r²SCAN", "starting_structure": "a calculated one from the Open Quantum Materials Database"}, "ground_state": {"method": "r²SCAN", "program": "dft", "energy_above_hull_meV_per_atom": 0, "magnetic_order": "antiferromagnetic"}, "notes_on_the_results": {"notes": ["By Löwdin's projections in the DFT code, Au's d orbitals hold 9.61 electrons, and dxy + dx²−y² − (dxz + dyz)/2 − dz² is +0.02, with z along the axis of Vzz. These counts move charge from anions to cations, so they compare only between sites with like neighbours, and to about 0.03 electron. A positive imbalance makes Vzz more positive, but uneven p orbitals, which aren't counted, often outweigh it.", "The gradient at Au is less sure than the known error says. Those of linear gold(I) were 11 to 38% too small, and those of square-planar gold(III) up to 1.9 mm/s off, most of all where the measured one is near zero.", "At Sc, Fe and C, a coarser mesh of k-points may change the gradient by up to a quarter, or by 0.04 × 10²¹ V/m² where it is small."]}, "run_times": {"this_property": ["r²SCAN single point with electric field gradients (10 atoms, 2,592 k-points, spin-polarised): 42 s on 16 vCPUs (Intel Xeon).", "r²SCAN single point with electric field gradients on a coarser k-mesh as a check (10 atoms, 1,210 k-points, spin-polarised): 2.6 min on 4 vCPUs (Intel Xeon).", "r²SCAN single point (10 atoms, 576 k-points, spin-polarised): 26 s on 16 vCPUs (AMD EPYC).", "Together these used 29 vCPU-minutes."]}}